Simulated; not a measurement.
{"material": "amorphous Si₆₈H₃₂ at 1.885 g/cm³", "nominal_atomic_percent": {"H": 32.0, "Si": 68.0}, "how_its_cells_were_made": "Learned potentials (NEPs) cooled 6 melts of about 131 atoms (starting temperature 2100 to 2400 K) at 4.8 to 330 K/ps, at the stated density. Of several coolings of each, the amorphous one of lowest energy was annealed by the learned potential PET-MAD. The amorphous ones were 6 from NEP89. VASP, in r²SCAN+rVV10 without spin, then relaxed each glass's atoms at 0 K. Springs hindered gas molecules from forming while it was hot. The density is an input. So fast a quench leaves far more dangling bonds than a real film has, and the composition may really crystallise or unmix.", "caution": "Some of these results are doubtful; see the notes after them.", "cell": "Number 3 of 6. One cell's values scatter about the glass's.", "atoms_in_the_cell": {"H": 42, "Si": 89}, "structure": {"method": "A learned potential's quench, last relaxed in r²SCAN+rVV10 by our DFT code.", "cubic_cell_side_angstrom": 13.083, "positions_angstrom": {"H": [[9.51, 7.28, 8.09], [5.8, 10.04, 10.59], [0.84, 6.14, 10.95], [3.91, 7.04, 0.1], [8.04, 8.72, 9.49], [12.3, 7.97, 8.39], [9.7, 7.52, 0.51], [2.91, 8.2, 11.36], [4.77, 5.79, 5.67], [12.96, 0.17, 12.17], [10.72, 12.53, 12.13], [3.03, 5.36, 11.65], [8.55, 2.09, 10.51], [12.69, 1.77, 0.53], [12.08, 11.81, 7.6], [7.24, 0.71, 11.8], [9.09, 2.13, 0.05], [9.08, 11.4, 10.45], [11.11, 10.81, 9.46], [12.31, 4.99, 9.19], [10.68, 2.7, 10.99], [8.78, 10.38, 1.53], [10.58, 3.89, 0.18], [6.71, 2.59, 0.14], [4.14, 4.99, 0.81], [6.84, 12.17, 0.59], [2.94, 2.58, 0.94], [9.03, 6.92, 10.77], [3.27, 4.82, 5.98], [1.26, 3.45, 2.19], [4.78, 3.54, 10.48], [1.68, 4.02, 10.19], [12.5, 6.15, 6.95], [1.68, 6.88, 13.02], [3.49, 1.67, 11.31], [12.31, 9.48, 11.84], [2.72, 5.11, 3.19], [1.32, 1.97, 11.48], [7.64, 5.38, 12.49], [9.37, 10.18, 12.43], [5.8, 5.63, 11.34], [8.95, 4.93, 9.41]], "Si": [[2.07, 5.41, 10.52], [1.14, 12.45, 9.7], [4.17, 8.08, 12.16], [12.46, 0.69, 1.54], [5.62, 3.65, 3.3], [11.51, 5.77, 5.88], [8.83, 10.45, 7.19], [12.6, 11.04, 8.77], [6.74, 9.97, 6.11], [10.84, 4.31, 1.59], [6.2, 4.62, 7.76], [1.34, 6.97, 5.02], [6.21, 10.81, 11.82], [12.17, 3.71, 8.43], [8.05, 9.48, 12.5], [7.88, 2.07, 0.92], [3.04, 2.35, 7.9], [3.84, 11.82, 7.23], [3.42, 1.2, 1.27], [7.32, 8.23, 1.28], [5.51, 10.75, 4.12], [7.57, 0.08, 5.41], [3.98, 0.47, 12.06], [4.49, 10.12, 0.26], [1.57, 2.37, 5.25], [10.62, 10.95, 3.72], [6.26, 12.87, 3.53], [4.71, 7.25, 2.95], [5.98, 3.52, 5.65], [10.88, 8.05, 1.27], [7.85, 3.24, 2.94], [1.11, 3.52, 7.22], [10.92, 7.91, 5.37], [3.79, 10.34, 9.11], [8.82, 5.28, 2.43], [2.97, 6.47, 8.63], [2.38, 8.68, 8.26], [4.65, 1.49, 3.33], [11.25, 0.5, 6.34], [9.71, 11.95, 5.62], [3.39, 10.82, 5.13], [2.09, 0.18, 7.73], [11.18, 12.06, 0.39], [0.61, 0.34, 5.84], [7.3, 5.9, 0.76], [0.27, 1.02, 11.02], [6.1, 13.07, 11.16], [12.21, 6.2, 1.85], [4.97, 3.02, 9.09], [8.07, 2.31, 5.05], [0.14, 9.01, 7.84], [1.51, 11.96, 4.15], [2.54, 6.59, 3.08], [5.81, 7.01, 10.79], [7.95, 7.94, 10.77], [1.64, 12.87, 1.91], [12.02, 9.82, 0.19], [2.77, 11.6, 11.17], [9.63, 11.62, 9.08], [2.13, 5.5, 6.68], [8.48, 4.13, 8.23], [0.8, 9.46, 1.51], [3.5, 8.7, 6.16], [10.42, 4.02, 6.86], [5.26, 5.32, 1.74], [7.35, 7.78, 5.49], [8.25, 7.46, 3.33], [11.51, 2.45, 3.01], [5.3, 6.74, 8.52], [10.42, 2.37, 5.2], [12.84, 5.54, 4.03], [13.04, 8.82, 5.5], [7.55, 12.97, 1.64], [9.46, 11.68, 1.85], [9.22, 8.15, 6.92], [10.15, 8.7, 3.38], [5.46, 9.29, 2.21], [8.36, 1.92, 9.04], [11.58, 2.05, 9.98], [0.5, 3.41, 3.48], [6.21, 1.01, 8.98], [2.27, 10.99, 0.43], [4.13, 1.93, 5.76], [5.3, 9.03, 7.74], [13.01, 10.34, 3.66], [1.18, 7.13, 1.3], [10.32, 0.7, 8.54], [5.61, 0.22, 6.84], [5.09, 7.16, 5.24]]}}, "density": {"method": "It's an input.", "g_per_cm3": 1.89}, "pressure": {"method": "The static pressure at that density, in r²SCAN+rVV10 by our DFT code.", "known_error": "It was within 1.5 GPa of VASP's in 19 films. It depends on the quench, and isn't a prediction of a deposited film's stress.", "gpa": 0.5}, "thermal_conductivity": {"method": "Calculated by the harmonic theory of Allen and Feldman, in r²SCAN+rVV10 without spin, by our plane-wave PAW DFT code. That relaxed the cell's atoms again at its volume, to 0.003 eV/Å, and found its force constants by perturbation theory, at 500 eV and the k-point (¼, ¼, ¼). They were interpolated to 4×4×4 wavevectors. The long-ranged forces of the Born charges are left out in this cell, where the filled and empty levels at that k-point, which may be a defect's, lie within 0.5 eV, and the levels there are smeared by 0.05 eV. A mode's diffusivity sums its couplings to the others by the heat flux, and we gave that sum's delta function a Gaussian's standard deviation of 1.1 meV, which is four spacings of the lower half of the modes. The modes have Bose–Einstein statistics, and the structure is frozen at every temperature. Anharmonicity, the long free paths of sound waves, any electrons' heat and a film's interfaces are left out.", "known_error": "It failed its check, and can read far too low. For 17 films of silicon nitride, silicon and carbon at room temperature, it gave a median 0.7 of the measured value, and 0.4 to 1.0 for eight in ten. It told them apart no better than one constant does. Hydrogenated silicon came out at a third of the measured value, and a bulk diamond-like carbon at under a tenth. Three carbon films read 0.8 to 1.5 at room temperature, and 0.4 to 0.9 at 100 K.", "at_300_k_w_per_m_k": 0.457, "along_x_y_and_z_at_300_k_w_per_m_k": [0.508, 0.503, 0.361], "by_temperature_w_per_m_k": {"100 K": 0.294, "150 K": 0.369, "200 K": 0.412, "250 K": 0.44, "300 K": 0.457, "400 K": 0.477, "500 K": 0.488, "600 K": 0.494}}, "notes_on_the_results": {"caution": ["Some or all of this glass's cells have partly unmixed, into domains about as wide as a cell. So the values can depend on the cell's size, and needn't be a uniform glass's."]}, "run_times": ["r²SCAN+rVV10 relaxation, perturbation theory and Allen–Feldman sums in our DFT code (131 atoms): 2,128 s on 16 vCPUs (AMD EPYC)."]}